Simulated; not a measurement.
{"film": "hydrogenated amorphous silicon carbide (SiC:H) with 42% H", "guest": "Li", "charge": "+1", "method": "Plane-wave PAW DFT in our DFT code, at Γ, in fixed periodic cells with one added atom of the guest. Many starts were proposed by a learned potential, and r²SCAN found every structure here, with a cutoff of 330 eV, coarse grids and a held total spin. Energies are single points at those structures, with a free spin and the program's search for lower electronic states, in r²SCAN, r²SCAN+rVV10 and PBEsol at 570 eV, and in HSE06 and DD-PBE0 at 510 eV. (The cutoffs are smooth, and the program's warnings quote their upper ends, 10% higher.) Another method may prefer another site, spin or path than r²SCAN's. DD-PBE0 is PBE0 with 1/ε∞ of exact exchange, here 0.24. A full shell with a wide gap was tested for a magnetic state only in r²SCAN. There is no spin–orbit coupling, and no thermal or zero-point term. A cell's highest filled and lowest empty Kohn–Sham levels are given where they lie at the guest, shifted for its images, which can put them outside the gap.", "cells": "The film is modelled by 5 periodic cells, with no surface, which were chosen from 12 for a low energy and a wide gap. Each was built from chosen groups, with no dangling bond, by Wooten, Winer and Weaire's bond switching on our own rough springs, at a chosen 1.95 g/cm³, so its chemistry is assumed, and a deposited film has more defects. The learned potential PET-MAD-S 1.6 then relaxed each, with or without a brief anneal, and kept whichever of 70 or more local disturbances lowered it, and r²SCAN+rVV10 relaxed it to zero stress. This record uses 3 of them.", "check_against_measurements": "This film and charge haven't been checked. In the method's main check, which it missed, singly charged ions' barriers in SiO₂ and As₂Se₃ were about a quarter too low. Six looser comparisons were from 56% too low to 31% too high, and four disputed or doubtful measurements were missed by factors of 2 to 9.", "known_errors": "Cells' barriers scatter by a median 21% of their mean. A missed chain leaves a barrier too high, and a missed site too low. Searched twice as hard from another seed, 11 barriers under 2.8 eV moved by a mean of 7% (37% at worst). Higher ones are usually too high: 11 moved by a mean of 12% (39% at worst), mostly downwards. The RPA, at r²SCAN's structures, differed from 113 full shells' barriers by a mean of 4%, and VASP's r²SCAN from 14 barriers by 1%. In cells four times as large, 9 barriers at charge +1 moved by a mean of 1.4%, and 3 other saddles weren't found again. Real films have rarer and deeper traps, and other defects, than a few small cells do.", "film_alone": {"atoms_in_a_cell": {"Si": 40, "C": 44, "H": 60}, "density_g_per_cm3": 1.98, "r²SCAN_permittivity_at_Γ_as_a_median_of_three_cells": {"static": 5.76, "optical": 4.25}, "gap_at_Γ_eV": {"r²SCAN": 3.09, "r²SCAN+rVV10": 3.06, "PBEsol": 2.67, "HSE06": 3.7, "DD-PBE0": 4.37}}, "definitions": "A cell's barrier is the highest top on the lowest chain of hops found that takes the guest from its lowest site to a site at least 10 Å away, and counts from the lowest site. The search, in r²SCAN, pulled the guest from the low sites in many directions, ran elastic bands between some of them, converged the saddles that mattered, and relaxed to both sides of each. The other methods were run only at the first site and r²SCAN's one or two highest tops, so they can miss their own highest. It's that atom's own barrier, with no field and no other defect. The charge is the whole cell's, and the barrier has no correction for its images. The film's strain energy is that of its atoms as they stand, with the guest taken away, over the untouched film. Its lasting change compares the last site with the first, each emptied and relaxed. Two of the film's atoms count as bonded up to 0.33 Å over their covalent radii's sum, unless both are Si, Ge, B or P and they share two or more N, O or C neighbours. A bond is listed as broken or made only if their distance also changes by over 0.5 Å, and a metal's contacts with metals, Si or Ge aren't listed.", "this_charge's_mean_energy_over_the_stablest_at_mid-gap_eV": {"r²SCAN": 0.0, "HSE06": 0.0}, "mean_barrier_eV": {"r²SCAN": 0.57, "r²SCAN+rVV10": 0.58, "PBEsol": 0.56, "HSE06": 0.57, "DD-PBE0": 0.57}, "methods_spread_percent_of_r²SCAN's": 4, "methods_agree_on_the_cells'_order": true, "rates": {"about": "log₁₀ of the rate a second of such a move, from each method's mean barrier, with an assumed prefactor of 10¹³ a second, no field, and the film and the charge unchanged. An error of 0.2 eV is 1.5 powers of ten at 400 °C.", "100 °C": {"r²SCAN": 5.3, "r²SCAN+rVV10": 5.2, "PBEsol": 5.4, "HSE06": 5.3, "DD-PBE0": 5.3, "r²SCAN's_slowest_and_fastest_cells": [3.8, 6.8]}, "400 °C": {"r²SCAN": 8.7, "r²SCAN+rVV10": 8.7, "PBEsol": 8.8, "HSE06": 8.7, "DD-PBE0": 8.7, "r²SCAN's_slowest_and_fastest_cells": [7.9, 9.6]}}, "by_cell": {"cell 1": {"search": "120 pulls and 3 bands met 47 sites and 24 converged saddles, in 5,336 force calls, of which the last 3,833 gained little or nothing.", "barrier_eV": {"r²SCAN": 0.68, "r²SCAN+rVV10": 0.69, "PBEsol": 0.63, "HSE06": 0.64, "DD-PBE0": 0.64, "RPA on r²SCAN's orbitals, at Γ only, with a screening cutoff of 400 eV": 0.64}, "r²SCAN": {"lowest_site": {"film's_bonds_changed": "none", "neighbours_Å": "H 1.94, H 2.00, H 2.07, H 2.09", "cell's_moment_μB": 0, "film's_strain_energy_eV": 0.21, "atoms_within_3.6_Å_of_the_guest_xyz": "H -0.43 -1.89 -0.12; H 1.19 0.87 1.35; H -1.85 0.91 -0.17; H -0.40 0.32 -2.02; C 0.57 0.83 -2.06; H 0.48 1.76 -1.48; H 1.50 -1.87 0.56; H -1.22 -0.13 2.28; H -1.05 -1.11 -2.30; Si 2.19 -0.16 -1.85; Si -2.92 0.03 0.43; Si 2.50 1.41 0.76; C 3.18 0.02 -0.23; C -2.32 -0.11 2.21; Si -1.64 -2.74 -0.41; H 3.18 -0.86 0.41; C 1.63 -1.99 -2.22; Si 1.88 -2.81 -0.53; C -3.02 -1.53 -0.56; Si -0.22 -2.22 -2.81"}, "highest_top": {"distance_from_the_lowest_site_Å": 8.4, "film's_bonds_changed_since_then": "none", "neighbours_Å": "H 1.78, H 1.97, H 2.02, Si 2.40", "cell's_moment_μB": 0, "film's_strain_energy_eV": 0.41, "atoms_within_3.6_Å_of_the_guest_xyz": "H 0.99 -1.33 0.64; H 1.72 -0.49 -0.84; H 0.85 1.80 -0.33; C 1.57 -1.42 -0.29; H -1.02 -0.58 -1.89; C -0.16 2.24 -0.32; C -1.92 -0.45 -1.26; Si -1.93 1.36 -0.42; H 2.15 0.80 0.96; H 1.06 -2.14 -0.94; H -0.22 -1.07 2.72; Si -2.31 -1.89 0.02; H -0.61 0.64 2.93; C -1.03 -0.36 2.91; Si -2.53 -0.45 1.77; H 1.65 0.49 2.63; H -0.76 -2.53 1.82; C 2.40 0.98 2.01; H -0.07 0.73 -3.21; C -2.80 1.35 1.22; H -0.24 -3.35 0.41; C -1.14 -3.13 0.99; H 0.26 -1.58 -3.20"}, "hops": [{"top_eV": 0.46, "neighbours_at_the_top_Å": "H 1.85, H 2.07, H 2.08", "next_site_eV": 0.21, "neighbours_there_Å": "H 1.78, H 1.94, H 1.98", "guest_moves_Å": 5.5, "film's_largest_move_Å": 0.2, "lesser_sites_passed": 2}, {"top_eV": 0.55, "neighbours_at_the_top_Å": "H 1.89, H 1.91, H 2.03, H 2.11, H 2.16", "next_site_eV": 0.48, "neighbours_there_Å": "H 1.86, H 1.90, H 2.00, H 2.01, H 2.13, Si 2.65", "guest_moves_Å": 3.0, "film's_largest_move_Å": 0.4, "lesser_sites_passed": 1}, {"top_eV": 0.68, "neighbours_at_the_top_Å": "H 1.78, H 1.97, H 2.02, Si 2.40", "next_site_eV": 0.34, "neighbours_there_Å": "H 1.97, H 2.02, H 2.10, H 2.11", "guest_moves_Å": 2.8, "film's_largest_move_Å": 0.5}, {"top_eV": 0.63, "neighbours_at_the_top_Å": "H 1.91, H 1.98, H 2.08, H 2.15, H 2.15", "next_site_eV": 0.0, "neighbours_there_Å": "H 1.94, H 2.00, H 2.07, H 2.09", "guest_moves_Å": 5.5, "film's_largest_move_Å": 1.7, "lesser_sites_passed": 1}], "film's_bonds_changed_at_the_end": "none", "lasting_change_in_the_film_eV": 0.0}}, "cell 2": {"search": "134 pulls and 3 bands met 33 sites and 16 converged saddles, in 4,312 force calls, of which the last 3,670 gained little or nothing.", "barrier_eV": {"r²SCAN": 0.58, "r²SCAN+rVV10": 0.59, "PBEsol": 0.56, "HSE06": 0.58, "DD-PBE0": 0.58}, "r²SCAN": {"lowest_site": {"film's_bonds_changed": "none", "neighbours_Å": "H 1.88, H 1.90, H 1.97, H 2.05, C 2.25", "cell's_moment_μB": 0, "film's_strain_energy_eV": 0.26, "atoms_within_3.6_Å_of_the_guest_xyz": "H 0.90 1.30 1.01; H -0.68 1.69 -0.54; H -0.52 -0.74 1.75; H 1.02 -1.70 -0.51; C 1.58 0.64 -1.48; Si 2.28 1.15 0.41; H -0.83 -1.97 -1.47; C 1.25 -2.25 0.41; Si 0.24 2.03 -1.70; Si -0.26 -2.22 1.59; C -0.76 -1.51 -2.46; Si 0.91 -0.69 -2.81; H -2.60 1.41 1.05; H -2.52 -1.82 0.62; H -1.66 -0.91 -2.59; H 0.03 0.11 3.24; C -2.04 -2.66 1.14"}, "highest_top": {"distance_from_the_lowest_site_Å": 5.3, "film's_bonds_changed_since_then": "none", "neighbours_Å": "H 1.78, H 1.82, H 1.82, H 2.06, H 2.11", "cell's_moment_μB": 0, "film's_strain_energy_eV": 0.55, "atoms_within_3.6_Å_of_the_guest_xyz": "H -1.06 -1.11 0.90; H 0.10 1.80 0.19; H 0.65 -1.70 0.05; H 0.71 -1.02 -1.65; H -0.66 -0.14 -2.00; C -0.99 1.89 0.28; C 1.21 -1.60 -0.87; H 2.19 1.03 0.57; H -0.71 0.43 2.56; H 0.83 -1.83 2.02; C -1.46 0.47 -2.43; Si -1.76 1.30 1.94; Si -1.90 -2.26 0.44; Si -1.99 1.89 -1.30; C 3.05 0.36 0.69; H -1.02 2.97 0.47; Si 2.98 -1.08 -0.55; H -1.00 -3.27 -0.14; H 2.99 -0.02 1.72; C -3.05 -1.58 -0.88"}, "hops": [{"top_eV": 0.44, "neighbours_at_the_top_Å": "H 1.84, H 2.07", "next_site_eV": 0.22, "neighbours_there_Å": "H 1.74, H 1.75, H 1.89, H 2.17", "guest_moves_Å": 3.1, "film's_largest_move_Å": 0.2}, {"top_eV": 0.47, "neighbours_at_the_top_Å": "H 2.08, H 2.10, H 2.13", "next_site_eV": 0.1, "neighbours_there_Å": "H 1.82, H 1.91, H 2.01, H 2.03, H 2.09", "guest_moves_Å": 4.1, "film's_largest_move_Å": 0.2}, {"top_eV": 0.58, "neighbours_at_the_top_Å": "H 1.78, H 1.82, H 1.82, H 2.06, H 2.11", "next_site_eV": 0.07, "neighbours_there_Å": "H 1.90, H 2.01, C 2.38", "guest_moves_Å": 4.4, "film's_largest_move_Å": 0.2, "lesser_sites_passed": 1}, {"top_eV": 0.13, "top_is": "a site with next to no barrier beside it", "neighbours_at_the_top_Å": "H 1.90, H 1.95, H 2.11", "next_site_eV": 0.06, "neighbours_there_Å": "H 1.88, H 2.00, C 2.35, Si 2.75", "guest_moves_Å": 0.7, "film's_largest_move_Å": 0.0, "lesser_sites_passed": 1}, {"top_eV": 0.26, "neighbours_at_the_top_Å": "H 1.83, H 1.98, H 1.98", "next_site_eV": 0.2, "neighbours_there_Å": "H 2.04, H 2.04, H 2.05, H 2.17", "guest_moves_Å": 4.0, "film's_largest_move_Å": 0.3, "lesser_sites_passed": 1}], "film's_bonds_changed_at_the_end": "none", "lasting_change_in_the_film_eV": 0.0}}, "cell 3": {"search": "156 pulls and 7 bands met 65 sites and 23 converged saddles, in 5,489 force calls, of which the last 3,660 gained little or nothing.", "barrier_eV": {"r²SCAN": 0.46, "r²SCAN+rVV10": 0.46, "PBEsol": 0.49, "HSE06": 0.48, "DD-PBE0": 0.48}, "r²SCAN": {"lowest_site": {"film's_bonds_changed": {"broken": {"Si–H": 1, "Si–C": 1}, "made": {"Si–Si": 1, "C–H": 1}}, "neighbours_Å": "H 1.86, H 1.99, C 2.27, C 2.54, Si 2.65", "cell's_moment_μB": 0, "film's_strain_energy_eV": -1.0, "atoms_within_3.6_Å_of_the_guest_xyz": "H 0.28 1.15 -1.44; H -1.44 -0.65 -1.21; C 2.08 -0.78 0.47; C -0.59 -2.37 0.69; H -0.04 -0.11 2.57; Si -1.01 -2.10 -1.10; Si 0.99 -1.90 1.56; H -2.16 0.46 1.48; H -1.45 -2.04 1.28; Si 2.15 -1.71 -1.13; C 0.59 -2.20 -2.06; Si 2.89 0.94 0.62; H 1.13 1.95 2.17; Si 1.33 2.12 -1.96; C 0.58 -0.88 3.06; H 0.42 -1.67 -2.99; H -2.92 -1.70 0.75; C 2.16 1.60 2.22; C 2.96 1.68 -1.14"}, "highest_top": {"distance_from_the_lowest_site_Å": 10.9, "film's_bonds_changed_since_then": "none", "neighbours_Å": "H 1.86, H 1.91, H 1.94, H 2.06, H 2.18", "cell's_moment_μB": 0, "film's_strain_energy_eV": -0.95, "atoms_within_3.6_Å_of_the_guest_xyz": "H -0.90 0.56 1.53; H -1.45 -0.62 -1.07; H 1.75 0.23 0.82; H 1.61 0.95 -0.85; H -0.18 0.10 -2.17; H -1.28 -1.89 0.43; C 2.28 0.65 -0.03; C -1.15 -0.40 -2.10; H -0.43 2.48 -0.44; Si -0.54 1.98 2.01; H 1.29 0.44 2.55; H 2.93 -0.13 -0.43; H -1.90 0.31 -2.46; C -0.89 2.97 0.43; H 1.42 -2.80 0.00; C 1.18 1.50 2.78; C -1.61 -2.92 0.59; H -3.36 -0.91 -0.65; H -3.16 0.90 1.46"}, "hops": [{"top_eV": 0.41, "neighbours_at_the_top_Å": "H 1.62, H 1.82, C 2.11, H 2.17, Si 2.55", "next_site_eV": 0.18, "neighbours_there_Å": "H 1.84, H 1.92, H 2.00, H 2.17", "guest_moves_Å": 3.2, "film's_largest_move_Å": 0.4, "lesser_sites_passed": 1}, {"top_eV": 0.28, "neighbours_at_the_top_Å": "H 1.79, H 2.02, H 2.03, H 2.15", "next_site_eV": 0.14, "neighbours_there_Å": "H 1.88, H 1.89, H 2.13, H 2.15", "guest_moves_Å": 1.9, "film's_largest_move_Å": 0.3}, {"top_eV": 0.36, "neighbours_at_the_top_Å": "H 1.79, H 1.85, H 1.92, H 2.00", "next_site_eV": 0.28, "neighbours_there_Å": "H 1.82, H 1.87, H 1.92, H 1.93, H 2.04, Si 2.67", "guest_moves_Å": 2.7, "film's_largest_move_Å": 0.4, "lesser_sites_passed": 3}, {"top_eV": 0.45, "neighbours_at_the_top_Å": "H 1.73, H 1.91, H 2.02, H 2.11, C 2.12, Si 2.48", "next_site_eV": 0.08, "neighbours_there_Å": "H 1.66, H 1.73, H 1.85, H 1.87, H 2.04, H 2.18", "guest_moves_Å": 2.5, "film's_largest_move_Å": 0.5, "lesser_sites_passed": 1}, {"top_eV": 0.19, "neighbours_at_the_top_Å": "H 1.61, H 1.79, H 1.90", "next_site_eV": 0.04, "neighbours_there_Å": "H 1.82, H 1.89, H 1.92, H 2.12, H 2.18", "guest_moves_Å": 1.9, "film's_largest_move_Å": 0.4}, {"top_eV": 0.46, "neighbours_at_the_top_Å": "H 1.86, H 1.91, H 1.94, H 2.06, H 2.18", "next_site_eV": 0.24, "neighbours_there_Å": "H 1.87", "guest_moves_Å": 3.5, "film's_largest_move_Å": 0.6}], "film's_bonds_changed_at_the_end": "none", "lasting_change_in_the_film_eV": 0.0}}}, "run_times": ["further relaxations at one charge, in r²SCAN at the searches' cutoff, in our DFT code, 3 runs (145 atoms): 531 to 998 s each on 8 vCPUs (AMD EPYC).", "a stretch of the search for hops, in r²SCAN at the searches' cutoff, in our DFT code, 5 runs (145 atoms): 1,399 to 7,439 s each on 8 vCPUs (AMD EPYC).", "single points in r²SCAN, with the search for lower states, in our DFT code, 10 runs (144 to 145 atoms): 79 to 290 s each on 8 vCPUs (AMD EPYC).", "single points in r²SCAN, then r²SCAN+rVV10, then PBEsol, with the search for lower states, in our DFT code, 9 runs (145 atoms): 66 to 101 s each on 8 vCPUs (AMD EPYC, Intel Xeon).", "single points in HSE06, then DD-PBE0, with the search for lower states, in our DFT code, 9 runs (145 atoms): 12 to 20 s each on one H200.", "relaxations of the film with the guest taken out, in r²SCAN at the searches' cutoff, in our DFT code, 3 runs (144 atoms): 165 to 172 s each on 4 vCPUs (AMD EPYC).", "single point with r²SCAN, then the RPA, in our DFT code, 3 runs (145 atoms): 40 to 43 s each on one H200."]}